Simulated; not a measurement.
{"formula": "CsRb2Cu2Cl6", "space_group": "C2/m", "property": "electric field gradients and quadrupole couplings", "method": {"name": "r²SCAN+U+rVV10 (U = 3 eV on Cu)", "program": "dft", "known_error": "In our tests on 74 crystals, none a known magnet or with a U, 83 quadrupole couplings lay typically 10% from the measured ones, but small ones can be far off, and in four salts with nearly degenerate d orbitals Fe's Mössbauer splittings were mostly 1.6 to 3 times too large."}, "notes": ["The gradients are for atoms at rest. Vzz is the tensor's principal value of largest size. A coupling is the size of eQVzz/h, for the isotope's tabulated quadrupole moment Q (Stone, IAEA, INDC(NDS)-0833, 2021). A site's number counts its element's sites in the structure's order.", "The gradients are those of the magnetic state, whose order, uneven filling of the orbitals or slight distortion can give a site a gradient or an asymmetry that the structure's symmetry forbids. Where it makes a site's atoms differ, the largest is given. An NQR line leaves out the hyperfine field of that order, which would split it.", "The remaining notes are on the crystal's structure and ground state.", "r²SCAN+U+rVV10 can choose the wrong magnetic order, or give one to a crystal that really has none."], "caution": "The crystal's structure or ground state is in some doubt; see the notes after the results.", "values": {"sites": {"Cs": {"Vzz_1e21_V_per_m2": -6.31, "asymmetry": 0.05, "isotope": "133Cs", "quadrupole_coupling_size_MHz": 0.524, "highest_NQR_line_MHz": 0.112}, "Rb": {"Vzz_1e21_V_per_m2": -1.6, "asymmetry": 0.33, "isotope": "87Rb", "quadrupole_coupling_size_MHz": 5.18, "highest_NQR_line_MHz": 2.63}, "Cu": {"Vzz_1e21_V_per_m2": -5.36, "asymmetry": 0.47, "Vzz_axis": "at 54° to its shortest bond (to Cl)", "isotope": "63Cu", "quadrupole_coupling_size_MHz": 28.5, "highest_NQR_line_MHz": 14.8}, "Cl1": {"Vzz_1e21_V_per_m2": 5.97, "asymmetry": 0.23, "isotope": "35Cl", "quadrupole_coupling_size_MHz": 11.8, "highest_NQR_line_MHz": 5.95}, "Cl2": {"Vzz_1e21_V_per_m2": 11.0, "asymmetry": 0.19, "isotope": "35Cl", "quadrupole_coupling_size_MHz": 21.7, "highest_NQR_line_MHz": 10.9}}}, "structure": {"cell": {"a": 10.543, "b": 7.156, "c": 9.689, "beta": 106.77}, "sites": [["Cs", "2a", 0, 0, 0], ["Rb", "4i", 0.1863, 0, 0.6088], ["Cu", "4i", 0.4853, 0, 0.1721], ["Cl", "4i", 0.3274, 0, 0.9611], ["Cl", "8j", 0.0442, 0.2512, 0.3153]], "relaxed_in": "r²SCAN+U+rVV10 (U = 3 eV on Cu)", "starting_structure": "a calculated one from the Alexandria database"}, "ground_state": {"method": "r²SCAN+U+rVV10", "program": "dft", "energy_above_hull_meV_per_atom": 72, "magnetic_order": "ferromagnetic", "kind_of_order_is_decided_in_this_method": false}, "notes_on_the_results": {"notes": ["By Löwdin's projections, Cu's d orbitals hold 9.64 electrons, and dxy + dx²−y² − (dxz + dyz)/2 − dz² is −0.26, with z along the axis of Vzz. These counts move charge from anions to cations, so they compare only between sites with like neighbours, and to about 0.03 electron. A positive imbalance makes Vzz more positive, but uneven p orbitals, which aren't counted, often outweigh it.", "At Cs, Rb, Cl1 and Cl2, a coarser mesh of k-points may change the gradient by up to a quarter, or by 0.04 × 10²¹ V/m² where it is small.", "The remaining notes are on the crystal's structure and ground state.", "The crystal's relaxation moved far from the starting structure.", "The magnetic order is undecided, since the lowest states are too close to rank with confidence.", "The electrons with a U may settle in several states, and this is the lowest that a search found in this cell.", "The ground state's Fermi level lies about 0.2 eV above a gap of about 0.6 eV, with 1 electron between them for every 11 atoms, and about 0.2 eV below a gap of about 3.5 eV, with 1 hole between them for every 11 atoms.", "The crystal comes out as a metal with its U, which suits insulators: a U favours moments, and an order of charges or orbitals that would open a gap can be missed."]}, "run_times": {"this_property": ["r²SCAN+U+rVV10 single point with electric field gradients, 2 runs (11 atoms, spin-polarised): 52 s (256 k-points) and 87 s (576 k-points) on 16 vCPUs (Intel Xeon).", "r²SCAN+U+rVV10 single point (11 atoms, 256 k-points, spin-polarised): 52 s on 16 vCPUs (Intel Xeon).", "Together these used 51 vCPU-minutes."]}}